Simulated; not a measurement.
{"formula": "C11H11ClFeSi", "space_group": "Cc", "property": "electric field gradients and quadrupole couplings", "method": {"name": "r²SCAN+rVV10", "program": "dft", "known_error": "In our tests on 74 crystals, 83 quadrupole couplings of various elements lay typically 10% from the measured ones, and within 25% four times in five, though small ones can be far off."}, "notes": ["The gradients are for atoms at rest. Vzz is the tensor's principal value of largest size. A coupling is the size of eQVzz/h, for the isotope's tabulated quadrupole moment Q (Stone, IAEA, INDC(NDS)-0833, 2021). A site's number counts its element's sites in the structure's order.", "Our tests had no ²H. Where water or a CH₃, NH₃ or NH₄ group turns, a measured coupling is an average, and can be far smaller.", "The remaining notes are on the crystal's structure and ground state.", "In a crystal of molecules, the gap in r²SCAN+rVV10 was typically 35 to 45% narrower than by G₀W₀ in our tests."], "caution": "Some of these results are doubtful; see the notes after them.", "structure": {"cell": {"a": 13.299, "b": 10.028, "c": 7.707, "beta": 95.12}, "sites": [["Fe", "4a", 0.001, 0.2278, -0.0017], ["Si", "4a", 0.1769, 0.2133, 0.8642], ["C", "4a", 0.0112, 0.0399, 0.911], ["C", "4a", 0.0154, 0.2783, 0.2582], ["C", "4a", 0.0523, 0.1348, 0.7948], ["C", "4a", 0.0645, 0.4089, 0.0338], ["C", "4a", 0.1062, 0.2234, 0.203], ["C", "4a", 0.1387, 0.3029, 0.0612], ["C", "4a", 0.2298, 0.318, 0.6985], ["C", "4a", 0.3814, 0.3173, 0.3184], ["C", "4a", 0.4075, 0.4304, 0.4254], ["C", "4a", 0.4691, 0.2773, 0.2379], ["C", "4a", 0.4895, 0.1073, 0.6539], ["H", "4a", 0.054, 0.0358, 0.485], ["H", "4a", 0.0633, 0.484, 0.933], ["H", "4a", 0.1421, 0.1323, 0.2512], ["H", "4a", 0.2371, 0.2603, 0.58], ["H", "4a", 0.181, 0.4038, 0.6658], ["H", "4a", 0.3045, 0.3553, 0.7451], ["H", "4a", 0.3083, 0.2701, 0.2998], ["H", "4a", 0.3582, 0.4837, 0.5053], ["H", "4a", 0.4245, 0.0444, 0.6649], ["H", "4a", 0.4738, 0.1908, 0.1552], ["H", "4a", 0.4729, 0.2608, 0.8598], ["Cl", "4a", 0.2779, 0.0621, 0.944]], "relaxed_in": "r²SCAN+rVV10", "starting_structure": "a measured one from the Crystallography Open Database"}, "values": {"sites": {"Fe": {"Vzz_1e21_V_per_m2": 9.72, "asymmetry": 0.16}, "Si": {"Vzz_1e21_V_per_m2": 6.7, "asymmetry": 0.62}, "C1": {"Vzz_1e21_V_per_m2": 2.05, "asymmetry": 0.46}, "C2": {"Vzz_1e21_V_per_m2": 2.03, "asymmetry": 0.23}, "C3": {"Vzz_1e21_V_per_m2": 2.3, "asymmetry": 0.84}, "C4": {"Vzz_1e21_V_per_m2": 1.89, "asymmetry": 0.51}, "C5": {"Vzz_1e21_V_per_m2": 2.04, "asymmetry": 0.46}, "C6": {"Vzz_1e21_V_per_m2": 2.31, "asymmetry": 0.81}, "C7": {"Vzz_1e21_V_per_m2": -0.72, "asymmetry": 0.1}, "C8": {"Vzz_1e21_V_per_m2": 2.13, "asymmetry": 0.31}, "C9": {"Vzz_1e21_V_per_m2": 2.09, "asymmetry": 0.24}, "C10": {"Vzz_1e21_V_per_m2": 1.88, "asymmetry": 0.41}, "C11": {"Vzz_1e21_V_per_m2": 2.03, "asymmetry": 0.33}, "H1": {"Vzz_1e21_V_per_m2": 2.92, "asymmetry": 0.05, "isotope": "2H", "quadrupole_coupling_size_MHz": 0.202, "highest_NQR_line_MHz": 0.154}, "H2": {"Vzz_1e21_V_per_m2": 2.9, "asymmetry": 0.06, "isotope": "2H", "quadrupole_coupling_size_MHz": 0.2, "highest_NQR_line_MHz": 0.153}, "H3": {"Vzz_1e21_V_per_m2": 2.91, "asymmetry": 0.06, "isotope": "2H", "quadrupole_coupling_size_MHz": 0.201, "highest_NQR_line_MHz": 0.154}, "H4": {"Vzz_1e21_V_per_m2": 2.85, "asymmetry": 0.01, "isotope": "2H", "quadrupole_coupling_size_MHz": 0.197, "highest_NQR_line_MHz": 0.148}, "H5": {"Vzz_1e21_V_per_m2": 2.81, "asymmetry": 0.02, "isotope": "2H", "quadrupole_coupling_size_MHz": 0.194, "highest_NQR_line_MHz": 0.147}, "H6": {"Vzz_1e21_V_per_m2": 2.84, "asymmetry": 0.01, "isotope": "2H", "quadrupole_coupling_size_MHz": 0.196, "highest_NQR_line_MHz": 0.148}, "H7": {"Vzz_1e21_V_per_m2": 2.97, "asymmetry": 0.06, "isotope": "2H", "quadrupole_coupling_size_MHz": 0.205, "highest_NQR_line_MHz": 0.157}, "H8": {"Vzz_1e21_V_per_m2": 2.95, "asymmetry": 0.05, "isotope": "2H", "quadrupole_coupling_size_MHz": 0.204, "highest_NQR_line_MHz": 0.155}, "H9": {"Vzz_1e21_V_per_m2": 2.95, "asymmetry": 0.05, "isotope": "2H", "quadrupole_coupling_size_MHz": 0.204, "highest_NQR_line_MHz": 0.156}, "H10": {"Vzz_1e21_V_per_m2": 2.95, "asymmetry": 0.06, "isotope": "2H", "quadrupole_coupling_size_MHz": 0.204, "highest_NQR_line_MHz": 0.156}, "H11": {"Vzz_1e21_V_per_m2": 2.98, "asymmetry": 0.05, "isotope": "2H", "quadrupole_coupling_size_MHz": 0.206, "highest_NQR_line_MHz": 0.157}, "Cl": {"Vzz_1e21_V_per_m2": 17.4, "asymmetry": 0.03, "Vzz_axis": "towards a neighbouring Si", "isotope": "35Cl", "quadrupole_coupling_size_MHz": 34.4, "highest_NQR_line_MHz": 17.2}}}, "ground_state": {"method": "r²SCAN+rVV10", "program": "dft", "energy_above_hull_meV_per_atom": 192, "magnetic_order": "none"}, "notes_on_the_results": {"notes": ["Among the atoms of Cl, Vzz lies along 2 different directions.", "By Löwdin's projections, Cl's p orbital along the axis of Vzz holds 1.59 electrons, and the two across it 1.92 each on average. These counts move charge from anions to cations, so they compare only between sites with like neighbours, and to about 0.03 electron. In our tests such counts followed large changes of a gradient, but not always those of about 10%.", "Where the asymmetry is near 1, Vzz's sign and axis say little."]}, "run_times": {"this_property": ["r²SCAN+rVV10 single point with electric field gradients (50 atoms, 80 k-points): 33 s on 16 vCPUs (Intel Xeon).", "r²SCAN+rVV10 single point (50 atoms, 80 k-points): 53 s on 16 vCPUs (Intel Xeon).", "Together these used 23 vCPU-minutes."]}}